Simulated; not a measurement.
{"guest": "N", "face": "NiSi(010)", "about": "N on the face and between the atoms under it. That bears on whether it gathers at the face of a growing film of NiSi, or is buried in it. The face was cut from the crystal with a = 5.16, b = 3.36, c = 5.60 Å, with Ni and Si outermost.", "coverage": "3 N atoms in the cell, or 5.2 on each nm². One goes under the face while the others stay on their sites.", "method": "Plane-wave PAW DFT in VASP 6.6.1, with its usual datasets at 450 eV. rev-vdW-DF2 made the structures, from the proposals of the learned potential PET-MAD. RPBE, BEEF-vdW and r²SCAN+rVV10 are single points on those, with all lengths scaled to each one's own lattice. The face is an ideal one, in a small cell with no other defect, and energies are electronic unless they say otherwise. The slab is Ni28Si28, 10.0 Å thick with its lowest 16 atoms held, in a cell of 0.58 nm² by 23.6 Å. Its k-mesh is 3×3 for structures and 5×5 for energies, which are extrapolated from a Gaussian smearing of 0.2 eV, and have a dipole correction. The slab's runs have no spin, and each state was tested for a magnet from one start in rev-vdW-DF2. Against rev-vdW-DF2's, lengths are +1.0% in RPBE, +0.5% in BEEF-vdW, -0.8% in r²SCAN+rVV10. A depth is measured from the surface that a ball of radius 4 Å traces as it rolls over the film's nuclei. An atom is on the face where that is negative, shallow down to 2.15 Å, and deep from there to 4.3 Å.", "search": "PET-MAD relaxed 64 layers on the lone atom's sites, and DFT 1 of them. The layer is the lowest whose atoms all stay apart and on the face. The atom that goes under is PET-MAD's most weakly bound, among those whose removal moves no other by over 0.9 Å, if there are any. PET-MAD relaxed 480 starts of that atom, on the face and under it, and found 73 minima that leave the other atoms on their sites. DFT relaxed the lowest few of each zone, and also started in up to three shallow holes where PET-MAD has no minimum. A zone's state is the lowest that ended there. Any structure in which whole planes of the film had slid was set aside, even if lower, since these values are for the unfaulted film. PET-MAD then tried 96 bands between near minima, and 48 pushes of the atom. A top is the highest saddle that DFT converged on the lowest route that was found between two states, and was followed down on both sides. A route may begin at any site on the face whose depth is less than −0.8 Å, since moves along the face are taken to be easier. A lower state or route may exist, and a hop this near the face needn't have the bulk's barrier. Last, as a test, each buried state with a film atom over 0.6 Å off its clean site was shaken at random, by about 0.08 Å an atom, and relaxed again. One such shake can miss an unstable state.", "known_errors": ["Our check against measurements, mostly quoted ones, had only lone atoms in pure metals, with no halogen and only two on a lattice site. It added the interstitials' zero-point energies. For the deepest H's energy against the enthalpy of solution in the bulk, in 14 cases (H), rev-vdW-DF2 was off by a mean 0.11 eV (24% of their mean size), and by 21% in the changes between them, which met our mark. The first figure is 42% in RPBE, 52% in BEEF-vdW and 23% in r²SCAN+rVV10. For the face's state against the deepest, beside the enthalpy of segregation, in 15 cases (C, S, Si and H), rev-vdW-DF2 was off by a mean 0.29 eV (23% of their mean size), and by 56% in the changes between them, which missed our mark. The first figure is 25% in RPBE, 25% in BEEF-vdW and 30% in r²SCAN+rVV10. Those on a lattice site were off by 0.70 eV (50%) and 0.75 eV (79%), against measurements that we had marked beforehand as weak.", "For the barriers against measured ones, most of which are of diffusion in the bulk and were set beside the inner hop's, in 15 cases (C, H, N and O), rev-vdW-DF2 was off by a mean 0.24 eV (18% of their mean size), and by 34% in the changes between them, which missed our mark. The first figure is 17% in RPBE, 19% in BEEF-vdW and 19% in r²SCAN+rVV10.", "In random samples, the differences between a case's states and tops moved by a mean 0.01 eV (1% of their mean size) and at most 0.10 eV, in 174 cases, with two more k-points each way in rev-vdW-DF2. Lone atoms' formation energies then moved by a mean 0.01 eV (1% of their mean size) and at most 0.14 eV, in 171 cases. The Bader charges' grid wasn't tested.", "Our DFT code, a second code with its own datasets, differed on the energies between states and tops by a mean 0.02 eV (1% of their mean size) and at most 0.14 eV, in 122 cases, and in r²SCAN+rVV10 by a mean 0.02 eV (1% of their mean size) and at most 0.15 eV, in 122 cases. It didn't repeat the formation energies.", "On lattice sites, a larger slab moved those differences in rev-vdW-DF2 by a mean 0.11 eV (13% of their mean size) and at most 0.53 eV, in 18 cases, and the formation energies by a mean 0.09 eV (5% of their mean size) and at most 0.59 eV, in 20 cases.", "Between the atoms, a larger slab moved those differences in rev-vdW-DF2 by a mean 0.08 eV (4% of their mean size) and at most 0.37 eV, in 9 cases, and the formation energies by a mean 0.05 eV (4% of their mean size) and at most 0.20 eV, in 9 cases.", "With three times the starts, on the same potential, 1 of 119 states and 1 of 15 tops were new or over 0.05 eV lower."], "states": {"on the face": {"mean_formation_energy_eV": {"from": "NH3 less 3/2 H2, in the gas", "rev-vdW-DF2": -0.2, "RPBE": 0.23, "BEEF-vdW": -0.08, "r²SCAN+rVV10": -0.25, "range": "0.48 eV, 253% of their mean size", "signs": "differ"}, "in_rev-vdW-DF2": {"depth_Å": -0.77, "height_over_the_clean_face's_outermost_atoms_Å": 0.48, "nearest_neighbours_Å": {"Si": [1.75, 1.79], "Ni": [2.07, 2.16]}, "nearest_other_guest_Å": 2.89, "bader_charge_e": -1.84, "largest_move_of_a_film_atom_Å": 0.37, "strain_energy_of_the_film_without_its_guests_on_the_structures_mesh_eV": 0.66, "wavenumbers_cm-1": "353 459 717", "it_and_its_neighbours_Å": "N 0.00 0.00 0.48; Si 1.40 1.03 0.33; Si -1.71 0.31 0.07; Ni 1.35 -1.49 0.02; Ni -0.13 0.11 -1.67; N 1.00 2.72 0.52; N -3.36 -3.72 0.59"}}, "shallow": {"energy_over_that_on_the_face_eV": {"rev-vdW-DF2": 2.23, "RPBE": 2.21, "BEEF-vdW": 2.26, "r²SCAN+rVV10": 2.46, "range": "0.25 eV, 11% of their mean size", "signs": "agree"}, "in_rev-vdW-DF2": {"depth_Å": 0.1, "height_over_the_clean_face's_outermost_atoms_Å": -0.27, "nearest_neighbours_Å": {"Si": [1.74, 1.77], "Ni": [1.88, 1.89]}, "nearest_other_guest_Å": 2.58, "bader_charge_e": -1.78, "largest_move_of_a_film_atom_Å": 0.85, "strain_energy_of_the_film_without_its_guests_on_the_structures_mesh_eV": 1.94, "wavenumbers_cm-1": "399 621 774", "it_and_its_neighbours_Å": "N 0.00 0.00 -0.27; Si 0.71 -0.67 -1.71; Si -0.79 1.57 0.00; Ni -1.44 -0.96 0.47; Ni 1.54 1.02 0.11; N 2.97 -0.34 0.53; N -2.11 0.90 0.91"}}, "deep": {"energy_over_that_on_the_face_eV": {"rev-vdW-DF2": 2.52, "RPBE": 2.59, "BEEF-vdW": 2.63, "r²SCAN+rVV10": 2.77, "range": "0.25 eV, 10% of their mean size", "signs": "agree"}, "in_rev-vdW-DF2": {"depth_Å": 2.83, "height_over_the_clean_face's_outermost_atoms_Å": -3.13, "nearest_neighbours_Å": {"Si": [1.73, 1.83], "Ni": [1.94, 2.03, 2.04]}, "nearest_other_guest_Å": 4.69, "bader_charge_e": -1.84, "largest_move_of_a_film_atom_Å": 0.54, "strain_energy_of_the_film_without_its_guests_on_the_structures_mesh_eV": 1.66, "wavenumbers_cm-1": "440 523 713", "it_and_its_neighbours_Å": "N 0.00 0.00 -3.13; Si 1.31 1.13 -3.20; Si -1.82 0.16 -3.18; Ni 1.22 -1.50 -3.29; Ni -0.38 0.10 -1.14; Ni -0.33 0.08 -5.14; N 0.83 2.63 0.66; N -3.54 -3.71 0.71"}}}, "barriers": {"rates": "By transition-state theory for one atom, at kT/h over the highest in free energy of the top and the two states, with no tunnelling or count of equivalent paths. Only that atom vibrates, harmonically and as in rev-vdW-DF2, with modes under 50 cm⁻¹ raised to that. At a top it has the two modes across its own motion.", "°C": [200, 300, 400], "from the face to the shallow state": {"route": "PET-MAD's route has 2 saddles, of which DFT tried the highest 2. DFT tried the tops of 2 routes.", "inward": {"barrier_eV": {"rev-vdW-DF2": 2.42, "RPBE": 2.38, "BEEF-vdW": 2.44, "r²SCAN+rVV10": 2.66, "range": "0.28 eV, 11% of their mean size"}, "rev-vdW-DF2_zero_point_change_to_the_top_eV": -0.03, "rev-vdW-DF2_prefactor_at_300_°C_per_s": "7.3e+12", "log10_rate_constant_per_s": {"rev-vdW-DF2": [-12.7, -8.2, -5.1], "RPBE": [-12.3, -7.8, -4.7], "BEEF-vdW": [-12.9, -8.3, -5.2], "r²SCAN+rVV10": [-15.2, -10.3, -6.8], "range": [2.9, 2.5, 2.1]}}, "outward": {"barrier_eV": {"rev-vdW-DF2": 0.19, "RPBE": 0.17, "BEEF-vdW": 0.18, "r²SCAN+rVV10": 0.19, "range": "0.02 eV, 11% of their mean size"}, "rev-vdW-DF2_zero_point_change_to_the_top_eV": -0.04, "rev-vdW-DF2_prefactor_at_300_°C_per_s": "9.3e+12", "log10_rate_constant_per_s": {"rev-vdW-DF2": [11.4, 11.7, 11.9], "RPBE": [11.6, 11.9, 12.1], "BEEF-vdW": [11.5, 11.8, 12.0], "r²SCAN+rVV10": [11.3, 11.7, 11.9], "range": [0.3, 0.2, 0.2]}}, "top_in_rev-vdW-DF2": {"depth_Å": -0.13, "height_over_the_clean_face's_outermost_atoms_Å": -0.16, "nearest_neighbours_Å": {"Si": [1.78, 1.87], "Ni": [1.94, 1.99]}, "nearest_other_guest_Å": 2.72, "bader_charge_e": -1.8, "largest_move_of_a_film_atom_Å": 1.06, "strain_energy_of_the_film_without_its_guests_on_the_structures_mesh_eV": 1.64, "wavenumbers_cm-1": "457 642", "it_and_its_neighbours_Å": "N 0.00 0.00 -0.16; Si 0.72 -0.43 -1.73; Si -0.77 1.70 0.00; Ni 1.50 1.20 0.08; Ni -1.81 -0.59 0.40; N 2.99 -0.03 0.52; N -2.12 1.24 1.00"}, "minima_on_its_two_sides_in_rev-vdW-DF2": {"outer": {"is": "on the face", "depth_Å": -0.26, "eV_against_the_top_on_the_structures_mesh": -0.4}, "inner": {"is": "shallow", "depth_Å": 0.1, "eV_against_the_top_on_the_structures_mesh": -0.19}}}, "from the shallow state to the deep state": {"route": "PET-MAD's route has 6 saddles, of which DFT tried the highest 3. DFT tried the tops of 3 routes.", "inward": {"no_single_barrier_or_rate": "In rev-vdW-DF2 on the structures' mesh, the route passes a minimum 2.22 eV under this state, at a depth of -0.8 Å, from which it has to climb 3.52 eV. That minimum would hold the atom, and the top's height wouldn't give the time that this way takes.", "top_over_this_state_eV": {"rev-vdW-DF2": 1.35, "RPBE": 1.38, "BEEF-vdW": 1.37, "r²SCAN+rVV10": 1.55, "range": "0.20 eV, 14% of their mean size"}}, "outward": {"no_single_barrier_or_rate": "In rev-vdW-DF2 on the structures' mesh, the route passes a minimum 2.48 eV under this state, at a depth of -0.8 Å, from which it has to climb 2.41 eV. That minimum would hold the atom, and the top's height wouldn't give the time that this way takes.", "top_over_this_state_eV": {"rev-vdW-DF2": 1.06, "RPBE": 1.0, "BEEF-vdW": 1.0, "r²SCAN+rVV10": 1.25, "range": "0.25 eV, 23% of their mean size"}}, "top_in_rev-vdW-DF2": {"depth_Å": 2.43, "height_over_the_clean_face's_outermost_atoms_Å": -2.67, "nearest_neighbours_Å": {"Si": [1.77, 1.77, 2.15], "Ni": [1.89]}, "nearest_other_guest_Å": 4.19, "bader_charge_e": -1.9, "largest_move_of_a_film_atom_Å": 0.79, "strain_energy_of_the_film_without_its_guests_on_the_structures_mesh_eV": 2.31, "wavenumbers_cm-1": "540 711", "it_and_its_neighbours_Å": "N 0.00 0.00 -2.67; Si -1.59 -0.31 -3.37; Si 1.56 0.63 -3.24; Ni 0.13 -0.65 -0.90; Si -0.84 1.65 -1.58; N 1.29 2.11 0.70; N -3.68 3.26 0.69"}, "minima_on_its_two_sides_in_rev-vdW-DF2": {"outer": {"is": "shallow", "depth_Å": 1.92, "eV_against_the_top_on_the_structures_mesh": -0.67}, "inner": {"is": "deep", "depth_Å": 2.83, "eV_against_the_top_on_the_structures_mesh": -1.04}}}}, "run_times": ["rev-vdW-DF2 single points on a crystal at several volumes in VASP (8 atoms): 1,259 s on 16 vCPUs (AMD EPYC).", "RPBE single points on a crystal at several volumes in VASP (8 atoms): 200 s on 16 vCPUs (AMD EPYC).", "BEEF-vdW single points on a crystal at several volumes in VASP (8 atoms): 592 s on 16 vCPUs (AMD EPYC).", "r²SCAN+rVV10 single points on a crystal at several volumes in VASP (8 atoms): 719 s on 16 vCPUs (AMD EPYC).", "a search with the learned potential PET-MAD, 9 runs (56 to 59 atoms): 15 to 3,128 s each on 16 vCPUs (AMD EPYC, Intel Xeon).", "rev-vdW-DF2 relaxation of a slab in VASP, with the learned potential PET-MAD choosing the steps, 16 runs (56 to 59 atoms): 299 to 2,100 s each on 16 vCPUs (AMD EPYC, Intel Xeon).", "rev-vdW-DF2 single point on a slab in VASP, with Bader's charges by critic2, 9 runs (56 to 59 atoms): 396 to 1,047 s each on 16 vCPUs (AMD EPYC).", "RPBE, BEEF-vdW and r²SCAN+rVV10 single points on a slab in VASP, 6 runs (56 to 59 atoms): 1,999 to 3,471 s each on 16 vCPUs (AMD EPYC, Intel Xeon).", "rev-vdW-DF2 test for spin in VASP (56 atoms): 1,442 s on 16 vCPUs (AMD EPYC).", "rev-vdW-DF2 test for spin, force constants of a guest, and single point without it in VASP, 6 runs (59 atoms): 1,577 to 6,003 s each on 16 vCPUs (AMD EPYC, Intel Xeon).", "rev-vdW-DF2 search for a saddle in VASP, with the learned potential PET-MAD choosing the steps, 8 runs (59 atoms): 778 to 1,893 s each on 16 vCPUs (AMD EPYC, Intel Xeon).", "rev-vdW-DF2 relaxations from a saddle's two sides in VASP, with the learned potential PET-MAD choosing the steps, 2 runs (59 atoms): 1,523 to 1,558 s each on 16 vCPUs (AMD EPYC).", "rev-vdW-DF2 relaxation of a molecule, and its single points in four functionals, in VASP, 2 runs (2 to 4 atoms): 132 to 197 s each on 16 vCPUs (AMD EPYC, Intel Xeon)."]}